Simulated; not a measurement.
{"formula": "YbC6", "space_group": "P6_3/mmc", "property": "optical response and colour of a metal", "method": {"name": "r²SCAN", "program": "dft", "known_error": "In our tests on 21 metals, its reflectance near 633 nm missed the measured one by 4 percentage points in the median, but by 19 to 28 in copper, TiN and AuAl₂, and in an earlier test by 38 in VN."}, "notes": ["The spectrum is that of independent particles, without local fields or spin–orbit coupling. The free electrons' damping isn't calculated, but taken as 0.1 eV. The transitions between bands are smeared by 0.1 eV, and their lifetimes, which would smooth peaks and dips, are left out.", "A reflectance is a flat surface's at normal incidence, and the colour is that of its mirror reflection in daylight. They and ε are means over polarisations. The film is free-standing and has that mean ε, and the sunlight is AM1.5G. The sphere is far smaller than the wavelength, and a value for a range is a mean over photon energy.", "Correlation, which makes the electrons of a narrow f band heavier, is left out, so the real plasma energies are probably lower. r²SCAN misplaces the f levels of Yb, so the transitions from or to them are unreliable.", "The lowest plasmon is taken as the first energy at which ε₁ rises through zero with an ε₂ under 2, or under 5 if that zero is sharp. The strongest peak of energy loss can lie far higher.", "The remaining notes are on the crystal's structure and ground state.", "r²SCAN binds trivalent Yb too weakly, by about 0.6 eV for each Yb atom beyond its usual error, and divalent YbCl₂ by 0.4, in our tests against measurement. It also puts Yb's filled 4f levels too high, which narrows the gap of a compound of divalent Yb or closes it."], "values": {"unscreened_plasma_energy_of_free_electrons_eV": 5.37, "least_unscreened_plasma_energy_over_polarisations_eV": 3.94, "polarisation_of_plasmon_and_onset": "across c", "lowest_plasmon_eV": 3.95, "interband_onset_eV": null, "width_of_clear_window_above_plasmon_eV": 0.0, "reflectance_percent": {"450 nm": 54, "550 nm": 63, "633 nm": 71, "650 nm": 72}, "permittivity_at_633_nm": {"ε1": -10, "ε2": 4.8}, "interband_ε2": {"0.5 eV": 37, "0.75 eV": 13, "1 eV": 15, "1.25 eV": 20, "1.5 eV": 12, "2 eV": 4.1, "3 eV": 2.2, "5 eV": 2.4}, "plasmonic_quality_−ε1/ε2_at_633_nm": 2.1, "colour_CIELAB": {"L*": 84, "a*": 3, "b*": 9, "C*": 9}, "sunlight_absorbed_by_an_opaque_piece_percent": 31, "daylight_through_a_10_nm_film_percent": 62, "width_of_hyperbolic_range_eV": 0.0, "absorption_of_a_small_sphere_in_water_um2_per_um3": {"400 to 700 nm": 54, "700 to 1350 nm": 7.8}, "mean_interband_ε2_from_800_to_2500_nm": 17}, "structure": {"cell": {"a": 4.327, "c": 8.802}, "sites": [["Yb", "2c", "1/3", "2/3", 0.25], ["C", "12i", 0.3334, 0, 0]], "relaxed_in": "r²SCAN", "starting_structure": "a calculated one from the Materials Project"}, "ground_state": {"method": "r²SCAN", "program": "dft", "energy_above_hull_meV_per_atom": 61, "magnetic_order": "none"}, "notes_on_the_results": {"notes": ["The free electrons' plasma energy is 5.37 eV (6.0 across c and 3.9 along c). The plasmon is given for light polarised across c, where the crystal conducts best. With the transitions between bands, the lowest plasmon lies at 3.95 eV, where that polarisation's ε₁ rises through zero and ε₂, with the free electrons' part, is 1.2. By axis, the lowest plasmons are: 3.95 eV across c and none under 8 eV (a zero at 2.29 eV is too damped) along c.", "Up to 8 eV, the mean ε₂ of the transitions between bands has local peaks of 21 at 1.2 eV and 2.6 at 5.4 eV. For light polarised across c, the ε₂ of the transitions between bands is already over 1 at 0.3 eV, the lowest energy that is looked at, so no onset is given. It is over 1 at the plasmon, so no clear window, in which it would stay under 1, opens there.", "At 633 nm, by axis, ε is −14 + 5.6i across c and −2.4 + 3.3i along c. Depending on the polarisation, it reflects 83% across c and 47% along c, a contrast of 36 points.", "Between 0.5 and 5 eV, a small sphere of it in water absorbs with its most prominent peak at 3.00 eV, where its cross-section for each volume is 135 μm² per μm³ and ε is −3.3 + 1.6i for the polarisation that absorbs most. The sphere's plasmon needs ε₁ near −3.5 and a small ε₂.", "From 2.30 eV to 3.95 eV, ε₁ is negative for one polarisation and positive for another. But to count as hyperbolic it has to be larger in size than ε₂ in both, and no such range is 0.05 eV wide. Within that stretch it comes nearest at 2.72 eV, where ε is −4.9 + 2.1i across c and 2.5 + 2.6i along c."]}, "run_times": {"this_property": ["r²SCAN single point with independent-particle optics (14 atoms, 500 k-points, 59 empty bands): 11 min on 4 vCPUs (AMD EPYC)."]}}